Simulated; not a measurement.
{"formula": "Ag5Mn2Cl12", "space_group": "C2/m", "property": "relaxed structure and formation energy", "method": {"name": "r²SCAN+U (U = 1.7 eV on Mn)", "program": "dft", "known_error": "On oxides and halides with a U in our tests, it missed measured formation enthalpies by 0.03 eV per atom and volumes by 1% on average. Its competing phases and elements may have used any of our builds. Put on one zero, their energies agreed within 0.13 meV per atom in nine of ten, but about one magnetic run in fifty ended in another state."}, "notes": ["A learned potential took the relaxation's first steps, and DFT finished it. No distortion of lower symmetry was looked for, except any that an order of spins or orbitals brings, so the crystal may be unstable against one.", "The hull is built from a list of measured and predicted phases of these elements, in the same method. Most of those were relaxed by a learned potential and then loosely by DFT, which in a few left the potential's cell as it was.", "The energies of the metals with a U, and of O₂, F₂ and Cl₂, each have a shift that is fitted to measured formation enthalpies.", "The states at the Fermi level are averaged over about 0.1 eV.", "A label such as Ag1 counts that element's sites, in the structure's order.", "The formation energy is relative to fcc Ag, Mn's fitted energy and Cl₂'s fitted energy.", "Our list of phases has no other structure of this formula, so none was compared.", "r²SCAN+U can choose the wrong magnetic order, or give one to a crystal that really has none."], "caution": "Some of these results are doubtful; see the notes after them.", "values": {"formation_energy_eV_per_atom": -0.884, "energy_above_hull_meV_per_atom": 28, "band_gap_eV": 0.0, "states_at_fermi_level_per_eV_per_atom": 0.42, "unenhanced_sommerfeld_coefficient_mJ_per_K2_per_mol_of_atoms": 1.0, "density_g_per_cm3": 3.96, "volume_Å3_per_atom": 23.69, "magnetic_order": "ferrimagnetic", "kind_of_order_is_decided_in_this_method": true, "net_moment_μB_per_formula_unit": 7.96, "dimensions_of_bonding": 3, "is_polar": false, "nearest_neighbours_Å": {"Mn–Cl": 2.48, "Ag–Cl": 2.5}, "neighbours": {"Ag1": "6 Cl (4 at 2.56 and 2 at 2.98 Å) [AgCl₆ octahedron, uneven bonds, angles 84 to 96°]", "Ag2": "5 Cl (2 at 2.54, 2 at 2.62 and 1 at 2.79 Å) [AgCl₅ square pyramid]", "Ag3": "5 Cl (2 at 2.50, 2 at 2.51 and 1 at 2.92 Å) [AgCl₅ square pyramid]", "Mn": "6 Cl (2 at 2.48, 2 at 2.53 and 2 at 2.59 Å) [MnCl₆ octahedron, angles 86 to 92°]", "Cl1": "2 Mn at 2.48 Å (89° apart) and 1 Ag at 2.98 Å", "Cl2": "2 Mn at 2.53 Å (94° apart) and 2 Ag at 2.79 and 2.92 Å", "Cl3": "3 Ag (1 at 2.51, 1 at 2.56 and 1 at 2.62 Å)", "Cl4": "2 Ag at 2.50 and 2.54 Å and 1 Mn at 2.59 Å"}, "shortest_distances_of_other_pairs_Å": {"Ag–Ag": 3.42, "Mn–Mn": 3.47, "Ag–Mn": 3.86}, "lowest_mixture_of_other_formulas": [{"formula": "Ag3Cl5", "space_group": "C2/m", "share_of_atoms": 0.561, "formation_energy_eV_per_atom": -0.569, "structure_is_by_analogy": true}, {"formula": "MnCl2", "space_group": "R-3m", "share_of_atoms": 0.316, "formation_energy_eV_per_atom": -1.637, "structure_is_from": "the Materials Project"}, {"formula": "Ag3Cl4", "space_group": "P-1", "share_of_atoms": 0.123, "formation_energy_eV_per_atom": -0.613, "structure_is_by_analogy": true}], "energy_above_that_mixture_meV_per_atom": 28}, "structure": {"cell": {"a": 14.008, "b": 7.178, "c": 9.12, "beta": 101}, "sites": [["Ag", "2a", 0, 0, 0], ["Ag", "4i", 0.285, 0, 0.7812], ["Ag", "4i", 0.3482, 0, 0.1629], ["Mn", "4h", 0, 0.2417, 0.5], ["Cl", "4i", 0.0458, 0, 0.3325], ["Cl", "4i", 0.4544, 0, 0.6616], ["Cl", "8j", 0.1291, 0.256, 0.0245], ["Cl", "8j", 0.1761, 0.2577, 0.6508]], "relaxed_in": "r²SCAN+U (U = 1.7 eV on Mn)", "before_relaxation": {"source": "a calculated one from the Alexandria database", "space_group": "C2/m", "cell": {"a": 13.927, "b": 7.239, "c": 9.515, "beta": 106.44}, "sites": [["Ag", "2a", 0, 0, 0], ["Ag", "4i", 0.2978, 0, 0.7576], ["Ag", "4i", 0.3041, 0, 0.1214], ["Mn", "4h", 0, 0.2449, 0.5], ["Cl", "4i", 0.0401, 0, 0.349], ["Cl", "4i", 0.4621, 0, 0.6543], ["Cl", "8j", 0.1344, 0.2442, 0.0396], ["Cl", "8j", 0.1629, 0.2568, 0.6396]]}}, "notes_on_the_results": {"notes": ["The crystal's relaxation moved far from the starting structure.", "Through its 6 Cl, Ag1 shares corners with 8 Ag (Ag–Cl–Ag 128 to 140°) and 4 Mn. Through its 5 Cl, Ag2 shares an edge with 1 Ag, and corners with 5 Ag (Ag–Cl–Ag 110 to 140°) and 4 Mn. Through its 5 Cl, Ag3 shares edges with 1 Ag and 2 Mn, and corners with 5 Ag (Ag–Cl–Ag 110 to 128°). Through its 6 Cl, Mn shares edges with 2 Ag and 2 Mn, and corners with 6 Ag.", "Occupations of the d shells' natural orbitals, out of 1 for each spin, with U = 1.7 eV on Mn: Mn, majority 1.00 × 3, 0.98, 0.97 and minority 0.11, 0.09, 0.03 × 3.", "The electrons with a U may settle in several states, and this is the lowest that a search found in this cell.", "The crystal comes out as a metal with its U, which suits insulators: a U favours moments, and an order of charges or orbitals that would open a gap can be missed."]}, "run_times": {"relaxation_and_ground_state": ["The learned potential PET-OMat, first guess at the structure, which DFT may not use (19 atoms): 10 s on 4 vCPUs (AMD EPYC).", "r²SCAN+U single point, 24 runs (spin-polarised): from 8 s (19 atoms, 48 k-points, light settings) to 4.1 min (76 atoms, 60 k-points) on 16 vCPUs, summing to 22 min.", "r²SCAN+U single point, 2 runs (19 atoms, 15 k-points, spin-polarised, light settings): 28 to 35 s each on 4 vCPUs (Intel Xeon).", "r²SCAN+U search for the lowest filling of the orbitals, 2 runs (19 atoms, 9 k-points, spin-polarised, light settings): 33 to 47 s each on 4 vCPUs (Intel Xeon).", "r²SCAN+U relaxation, 2 runs (spin-polarised): 3.3 min (19 atoms, 98 k-points, 14 steps) and 6.4 min (76 atoms, 24 k-points, 6 steps) on 16 vCPUs (Intel Xeon).", "r²SCAN+U single point with band energies (19 atoms, 240 k-points, bands at 154 k-points, spin-polarised): 2.0 min on 16 vCPUs (Intel Xeon).", "Together these used 9.1 vCPU-hours."]}}